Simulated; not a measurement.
{"reaction": "[Sn(C₃H₂O₄)(OH)₂(H₂O)₂] ⇌ [Sn(C₃H₂O₄)(OH)₃(H₂O)]⁻ + H⁺", "what": "Loss of a proton from Sn(IV) with 1 × malonate, at a net charge of 0", "ligand": {"name": "malonate", "as_a_neutral_molecule": "C₃H₄O₄", "SMILES_without_its_movable_protons,_and_with_its_donors_numbered": "[O-:1]C(=[O:2])CC([O-:3])=[O:4]"}, "about": "An equilibrium in water at 25 °C and infinite dilution, of the sort that decides what wet etches, cleans and polishes dissolve and keep in solution. A complex here has one central atom, and is given in its lowest form found, with whatever number of bound waters that has. Ions and ligands are crossed to fill series, so many of these species would really precipitate, polymerise or react further, or form too slowly to be seen, and none of that is considered.", "series": ["Loss of a proton from M(IV) with 1 × malonate, at a net charge of 0", "Loss of a proton from Sn(IV) with 1 × L, at a net charge of 0", "Loss of a proton from Sn(IV) with n × malonate, at a net charge of 0", "Loss of a proton from Sn(IV) with 1 × malonate, at a net charge of q"], "method": {"solvent": "There are two models of the water, both inside a continuum. The fuller one gives each solute 12 explicit outer waters, beyond any that are bound to its centre. The other has no outer waters. The continuum has no hydrogen bonds, and hydrates small or highly charged ions too weakly, so without outer waters a reaction that neutralises charge is often too favourable by many powers of ten.", "structures": "The learned potential OrbMol-v2, with a cheap continuum and corrections from DFT, searched the number of bound waters, the donors, the protons' places, the shape and the conformation. The lowest forms were then relaxed in B3LYP-D4 by PySCF, in C-PCM water with SMD's radii, with def2-SVP on H to F, def2-TZVP on heavier atoms (less the main groups' f functions), and diffuse functions on N, chalcogens and halogens. They were ranked by their free energy in ωB97M-V, the main method, less 8 kJ/mol for each bound water, which is our estimate of its gain from outer waters. The lowest was given outer waters, as were any close second and any likely form with one or two more bound waters, which may last only among outer ones. The lowest of those was then taken, by that method and the potential's vibrations, or by DFT's own where those were in doubt. It's used in every method. The model with no outer waters uses the form from which that cluster was begun, which needn't be its own lowest. Except under its clusters, a species is described below as it is with no outer waters.", "outer_waters": "The learned potential searched about 250 arrangements of the outer waters on that form, and B3LYP-D4 relaxed the whole of the likeliest cluster in which the solute keeps its protons and ligands. Its vibrations are from one-sided differences of DFT's forces, less the potential's estimate of their anharmonic error. A solute X has the chemical potential of X(H₂O)₁₂, less that of (H₂O)₁₂ at a twelfth of the liquid's concentration. One minimum so stands for the liquid's many arrangements. Bound waters may come off as it relaxes, which leaves more than 12 outer ones, and those further ones are subtracted at water's own chemical potential. The solute's conformation isn't searched again among the waters, so it may keep an inner hydrogen bond that they would really open. A free ligand, or an ion with only water's ligands, usually has the mean of two or three independent searches. Any CCSD(T) value with outer waters is ωB97M-V's, plus what CCSD(T) changes in the reaction without them, in which each proton is for this counted as H₃O⁺ less H₂O. There is none if a species has another form among the waters.", "free_energies": "All methods share the terms for nuclear motion: a rigid rotor with B3LYP-D4's unscaled harmonic vibrations, from differences of its forces, with Grimme's free-rotor entropy for modes under about 100 cm⁻¹. Small imaginary wavenumbers, which waters' nearly free turns often give, count as real. The terms include the spin's multiplicity and the symmetry number, which for a complex and its clusters is that of its donors on the nearest ideal polyhedron, halved if it's chiral and its ligand isn't. A linear complex has the whole molecule's, if that is larger. Other forms, conformers and orbital degeneracy aren't counted. Solutes are at 1 mol/L, and water is the pure liquid.", "energies": "Final energies are single points by PySCF, in the def2-TZVPD basis with density fitting, in SMD's continuum of water at 25 °C, with SMD18's radii for Br and I and at least 2 Å for each metal. Elements past Kr have def2's scalar-relativistic core potentials, and there is no other relativity, no spin–orbit coupling and no counterpoise correction. The second continuum is C-PCM, with 1.2 times the van der Waals radii (1.32 Å for H, and at least 2.4 Å for metals) and no surface tensions. The values in a vacuum are on the same structures. There most ions with two or more negative charges don't bind their last electrons, which only the basis holds in. CCSD(T) is a composite estimate of its basis limit in a vacuum, with ωB97M-V's solvation energy added: Hartree–Fock in quadruple zeta, MP2's correlation extrapolated from triple and quadruple zeta (both by PySCF), and Psi4's DLPNO-CCSD(T) less its local MP2 in triple zeta, with its normal cut-offs, but for a tight one on pairs and looser ones on triples. The bases are jun-cc-pV(n+d)Z for H, B to F and Al to Cl, cc-pwCVnZ for the d block, and aug-cc-pwCVnZ less its highest diffuse shell for the heavier p block, with core potentials from Cu on. The d block's outer cores and the heavier p block's d shells are correlated, and other cores are frozen. On 14 small reactions of ours, the local approximation was 0.014 eV (0.6% of their mean size) from canonical CCSD(T) on average, and at most 0.04 eV (3%), and bound every complex a little too weakly.", "water": "With outer waters, a water molecule's chemical potential is the step from (H₂O)₁₂ to (H₂O)₁₃, by the means of about 16 searches of each. Without them, it's that of one molecule in the continuum, at 55.34 mol/L.", "protons": "With outer waters, the proton's chemical potential is calculated, as the step from (H₂O)₁₂ to H⁺(H₂O)₁₂. Without them it isn't calculated: its hydration free energy is −1112.5 kJ/mol, which Tissandier and colleagues derived from measurements (as given by Kelly, Cramer and Truhlar, J. Phys. Chem. B 111, 408).", "properties": "Charges, spins and Wiberg's bond orders are of ωB97M-V's orbitals in SMD, in intrinsic atomic orbitals that are built on the free atoms' Hartree–Fock orbitals. The frontier levels are that calculation's too, where the lowest empty one is often a diffuse state, and the dipole is about the centre of mass.", "tests": "Of 464 species that were searched again with twice the starts, 13 came out over 14 kJ/mol lower with outer waters, which is 2.5 powers of ten in a constant, and 13 as much higher. The largest fall was 25 kJ/mol. Of 925 searches of outer waters on ions that had several, 1 ended over 25 kJ/mol above their middle one, or the lower of two. Such a stray is left out, but wouldn't be noticed in a complex with a ligand, which nearly always has only one. In 189 reactions with no outer waters, ωB97M-V/def2-QZVPPD was 2.9 kJ/mol from the main method on average (4.2% of their free energies' mean size). In 189 reactions with no outer waters, ωB97M-V by Psi4 was 0.9 kJ/mol from the main method on average (1.3% of their free energies' mean size).", "runs": "The runs below include those on rival forms, whose warnings needn't apply to the forms that are used."}, "results": [{"model": "with 12 outer waters", "equation": "[Sn(C₃H₂O₄)(OH)₂(H₂O)₂] ⇌ [Sn(C₃H₂O₄)(OH)₃(H₂O)]⁻ + H⁺", "known_error": "Against 183 pKa values of complexes and oxoacids that were measured, or follow from measured constants, ωB97M-V's values with 12 outer waters were 1.6 powers of ten off on average (26% of their mean size), with a mean error of −0.3. The other methods' average misses were: PBE0-D3(BJ) 2.2, r²SCAN-D4 2.6, CCSD(T) 2.1 (on 81). Between like-charged cases that differ only in the ion or the ligand, the 1548 changes were off by 55% of their measured mean size, and 90% of the 1221 of a power of ten or more had the right sign. Within one oxidation state, the 563 changes were off by 80% of their measured mean size, and 85% of the 362 of a power of ten or more had the right sign. The check of ωB97M-V, whose marks were 2 powers of ten, 50% and 85%, was missed. For the 50 with this case's charges, the mean error was −1.0, with a standard deviation of 2.2. For the 2 with this ion, the mean error was −1.9. Too few have this ligand to give an error for those.", "scatter": "Independent searches of one solute's outer waters scatter by about 6 kJ/mol, which here is a standard deviation of about 1.4 in the value.", "pKa": {"ωB97M-V": 3.9, "PBE0-D3(BJ)": 3.8, "r²SCAN-D4": 3.4, "CCSD(T)": 4.5}, "agreement": "The 4 methods agree in sign, and span 1.1, or 28% of ωB97M-V's value. They share the structures and the model of the water, whose errors aren't in that spread."}, {"model": "with no outer waters", "equation": "[Sn(C₃H₂O₄)(OH)₂(H₂O)₂] ⇌ [Sn(C₃H₂O₄)(OH)₃(H₂O)]⁻ + H⁺", "known_error": "Against 184 pKa values of complexes and oxoacids that were measured, or follow from measured constants, ωB97M-V's values with no outer waters were 3.7 powers of ten off on average (61% of their mean size), with a mean error of −1.6. The other methods' average misses were: PBE0-D3(BJ) 3.7, r²SCAN-D4 3.6, LC-ωPBE-D3(BJ) 3.8, CCSD(T) 4.3 (on 98). Between like-charged cases that differ only in the ion or the ligand, the 1583 changes were off by 91% of their measured mean size, and 87% of the 1256 of a power of ten or more had the right sign. Within one oxidation state, the 564 changes were off by 118% of their measured mean size, and 85% of the 363 of a power of ten or more had the right sign. The check of ωB97M-V, whose marks were 2 powers of ten, 50% and 85%, was missed. For the 51 with this case's charges, the mean error was −1.4, with a standard deviation of 3.9. For the 2 with this ion, the mean error was −1.9. Too few have this ligand to give an error for those.", "pKa": {"ωB97M-V": -1.4, "PBE0-D3(BJ)": 1.3, "r²SCAN-D4": 0.1, "LC-ωPBE-D3(BJ)": 1.3, "CCSD(T)": 0.7}, "agreement": "The 5 methods differ in sign, and span 2.7, or 193% of ωB97M-V's value. They share the structures and the model of the water, whose errors aren't in that spread.", "in_another_continuum": {"ωB97M-V in C-PCM": -2.7}}], "free_energy's_parts_kJ_per_mol": {"ωB97M-V energy in a vacuum": 1241.9, "ωB97M-V SMD solvation": -86.1, "the protons' cited hydration": -1112.5, "B3LYP-D4 nuclear motion, with spin and symmetry": -51.4, "total with no outer waters": -8.2, "ωB97M-V change to the model with outer waters": 30.6, "total with 12 outer waters": 22.4}, "species": [{"species": "[Sn(C₃H₂O₄)(OH)₂(H₂O)₂]", "spin": "singlet", "coordination_number": 6, "shape": "octahedral", "opposite_each_other": ["H₂O and OH", "H₂O and carboxyl O of C₃H₂O₄", "OH and carboxyl O of C₃H₂O₄"], "bonds_to_the_centre": [{"donor": "carboxyl O of C₃H₂O₄", "B3LYP-D4_lengths_Å": [2.075, 2.081], "ωB97M-V_bond_orders": [0.46, 0.46]}, {"donor": "OH", "B3LYP-D4_lengths_Å": [1.996, 2.005], "ωB97M-V_bond_orders": [0.66, 0.64]}, {"donor": "H₂O", "B3LYP-D4_lengths_Å": [2.221, 2.234], "ωB97M-V_bond_orders": [0.31, 0.31]}], "ωB97M-V_charges_e": {"Sn": 1.99, "C₃H₂O₄": -1.32, "OH, on average": -0.54, "H₂O, on average": 0.21}, "most_positive_proton": {"on": "O", "ωB97M-V_charge_e": 0.452, "B3LYP-D4_bond_length_Å": 0.975}, "ωB97M-V_levels_eV": {"highest filled": -10.279, "lowest empty": 0.169}, "ωB97M-V_dipole_D": 18.04, "ωB97M-V_SMD_solvation_energy_kJ_per_mol": -228.0, "CCSD_T1_diagnostic": 0.0158, "B3LYP-D4_zero_point_energy_kJ_per_mol": 342.7, "symmetry_number": 0.5, "searched": {"relaxations by the learned potential": 220, "constitutions ranked by DFT": 23, "forms that DFT began to relax": 9}, "other_forms": [{"form": "[Sn(C₃H₃O₄)(OH)₃(H₂O)₂]", "spin": "singlet", "shape": "octahedral", "donors": {"carboxyl O of C₃H₃O₄": 1, "H₂O": 2, "OH": 3}, "the_ligands'_movable_protons_are_on": {"carboxyl O": 1}, "free_energy_above_it_with_no_outer_waters_kJ_per_mol": {"ωB97M-V": 13.6, "PBE0-D3(BJ)": 13.0, "r²SCAN-D4": 10.2, "LC-ωPBE-D3(BJ)": 18.2}}], "B3LYP-D4_harmonic_wavenumbers_cm⁻¹": "33 55 65 96 102 125 132 136 145 160 168 185 193 208 228 243 285 311 348 358 425 454 485 521 563 569 583 646 705 726 733 819 861 910 943 973 978 1166 1288 1304 1366 1400 1572 1583 1666 1697 3050 3172 3704 3719 3774 3778 3784 3793", "B3LYP-D4_atoms_Å": "Sn 0.000 0.000 0.000; O 0.730 -1.815 0.710; C 0.658 -2.970 0.098; O 1.156 -3.978 0.590; C -0.098 -3.052 -1.222; C 0.227 -2.002 -2.278; O 0.226 -0.742 -1.924; O 0.444 -2.336 -3.439; H 0.043 -4.048 -1.652; H -1.169 -2.931 -0.979; O -0.048 1.936 -0.486; O 2.196 0.405 -0.062; O -1.942 -0.469 0.172; O 0.136 0.546 2.148; H -0.968 2.229 -0.587; H 2.478 1.303 0.187; H 2.748 -0.213 0.448; H -2.351 0.002 0.915; H 0.557 1.404 2.338; H 0.560 -0.106 2.736", "forms_compared_with_outer_waters": {"about": "Each is from its own search, and as DFT left it. Their free energies are by ωB97M-V and the learned potential's vibrations, and are unsure by about 10 kJ/mol. ", "forms": [{"form": "[Sn(C₃H₂O₄)(OH)₂(H₂O)₂]", "spin": "singlet", "shape": "octahedral", "donors": {"carboxyl O of C₃H₂O₄": 2, "OH": 2, "H₂O": 2}, "free_energy_kJ_per_mol": 0}, {"form": "[Sn(C₃H₃O₄)(OH)₃(H₂O)₂]", "spin": "singlet", "shape": "octahedral", "donors": {"carboxyl O of C₃H₃O₄": 1, "H₂O": 2, "OH": 3}, "the_ligands'_movable_protons_are_on": {"carboxyl O": 1}, "free_energy_kJ_per_mol": 12}]}, "its_clusters_with_outer_waters": [{"hydrogen_bonds_given_to_the_outer_waters": 5, "hydrogen_bonds_taken_from_them": 4, "ωB97M-V_charge_on_them_e": 0.2, "B3LYP-D4_bonds_to_the_centre_Å": {"carboxyl O of C₃H₂O₄": [2.096, 2.098], "OH": [2.003, 2.032], "H₂O": [2.13, 2.144]}, "ωB97M-V_chemical_potential_less_that_with_no_outer_waters_kJ_per_mol": -40.5}], "the_first_cluster's_B3LYP-D4_atoms_Å": "Sn 0.000 0.000 0.000; O 0.409 -1.937 0.694; C 0.447 -3.026 -0.007; O 0.899 -4.074 0.472; C -0.112 -3.015 -1.419; C 0.416 -1.929 -2.354; O 0.484 -0.705 -1.913; O 0.733 -2.217 -3.507; H 0.048 -3.994 -1.881; H -1.200 -2.846 -1.329; O 0.073 1.916 -0.580; O 2.102 0.234 0.350; O -1.971 -0.355 -0.340; O -0.289 0.406 2.071; H -0.799 2.297 -0.847; H 2.498 1.160 0.283; H 2.465 -0.205 1.186; H -2.514 -0.085 0.419; H -0.618 1.323 2.320; H -0.831 -0.284 2.589; O 3.075 -0.896 2.504; H 2.766 -1.830 2.616; H 2.758 -0.429 3.292; O -3.408 2.965 1.137; H -3.968 3.701 1.425; H -2.637 2.970 1.753; O 1.790 3.177 -2.256; H 1.172 2.582 -1.762; H 1.362 4.046 -2.133; O -1.115 2.846 2.661; H -0.429 3.395 2.192; H -1.084 3.100 3.596; O -2.888 0.887 -2.565; H -2.593 0.380 -1.763; H -3.825 0.667 -2.676; O -1.613 -1.405 3.348; H -0.964 -1.962 3.857; H -2.225 -1.047 4.010; O 0.193 -2.944 4.645; H 0.614 -2.471 5.379; H 0.929 -3.152 4.018; O 0.769 3.890 1.074; H 0.528 4.632 0.485; H 0.551 3.102 0.503; O -0.154 5.172 -1.326; H -0.915 4.555 -1.406; H -0.484 6.028 -1.636; O 3.183 2.645 0.128; H 2.903 2.880 -0.787; H 2.585 3.197 0.672; O -2.220 3.251 -1.326; H -2.706 3.196 -0.467; H -2.564 2.501 -1.868; O 2.166 -3.468 2.808; H 2.808 -4.160 3.025; H 1.718 -3.757 1.970"}, {"species": "[Sn(C₃H₂O₄)(OH)₃(H₂O)]⁻", "spin": "singlet", "coordination_number": 6, "shape": "distorted octahedral", "opposite_each_other": ["H₂O and OH", "OH and carboxyl O of C₃H₂O₄", "OH and carboxyl O of C₃H₂O₄"], "bonds_to_the_centre": [{"donor": "carboxyl O of C₃H₂O₄", "B3LYP-D4_lengths_Å": [2.109, 2.121], "ωB97M-V_bond_orders": [0.42, 0.41]}, {"donor": "OH", "B3LYP-D4_lengths_Å": [2.02, 2.026, 2.029], "ωB97M-V_bond_orders": [0.6, 0.6, 0.59]}, {"donor": "H₂O", "B3LYP-D4_lengths_Å": [2.314], "ωB97M-V_bond_orders": [0.26]}], "ωB97M-V_charges_e": {"Sn": 1.95, "C₃H₂O₄": -1.39, "OH, on average": -0.58, "H₂O": 0.17}, "most_positive_proton": {"on": "O", "ωB97M-V_charge_e": 0.438, "B3LYP-D4_bond_length_Å": 0.973}, "ωB97M-V_levels_eV": {"highest filled": -10.075, "lowest empty": 0.403}, "ωB97M-V_dipole_D": 10.21, "ωB97M-V_SMD_solvation_energy_kJ_per_mol": -314.1, "CCSD_T1_diagnostic": 0.016, "B3LYP-D4_zero_point_energy_kJ_per_mol": 307.9, "symmetry_number": 1, "searched": {"relaxations by the learned potential": 220, "constitutions ranked by DFT": 18, "forms that DFT began to relax": 9}, "other_forms": [{"form": "[Sn(C₃H₂O₄)(OH)₃]⁻", "spin": "singlet", "shape": "trigonal bipyramidal", "donors": {"carboxyl O of C₃H₂O₄": 2, "OH": 3}, "free_energy_above_it_with_no_outer_waters_kJ_per_mol": {"ωB97M-V": 16.5, "PBE0-D3(BJ)": 9.8, "r²SCAN-D4": 17.0, "LC-ωPBE-D3(BJ)": 12.0}}, {"form": "[Sn(C₃H₂O₄)(OH)₃(H₂O)₂]⁻", "spin": "singlet", "shape": "octahedral", "donors": {"carboxyl O of C₃H₂O₄": 1, "H₂O": 2, "OH": 3}, "free_energy_above_it_with_no_outer_waters_kJ_per_mol": {"ωB97M-V": 32.8, "PBE0-D3(BJ)": 27.4, "r²SCAN-D4": 23.5, "LC-ωPBE-D3(BJ)": 34.6}}], "B3LYP-D4_harmonic_wavenumbers_cm⁻¹": "94i 47 65 92 96 108 110 135 141 159 167 183 187 200 205 229 261 273 342 423 449 495 529 536 553 565 642 647 728 818 827 840 858 948 971 979 1166 1300 1311 1392 1396 1572 1641 1671 3054 3170 3729 3788 3789 3790 3806", "B3LYP-D4_atoms_Å": "Sn 0.000 0.000 0.000; O -1.508 -1.491 0.040; C -1.457 -2.688 -0.467; O -2.378 -3.494 -0.313; C -0.245 -3.070 -1.306; C 1.125 -2.785 -0.702; O 1.350 -1.608 -0.198; O 2.000 -3.653 -0.730; H -0.307 -2.477 -2.236; H -0.308 -4.130 -1.570; O -1.368 1.400 0.522; O -0.005 0.244 -2.014; O 1.611 1.093 0.540; O 0.049 -0.689 2.208; H -2.270 1.061 0.414; H -0.583 0.984 -2.257; H 1.345 2.008 0.723; H 0.317 0.017 2.821; H -0.807 -1.014 2.536", "its_clusters_with_outer_waters": [{"hydrogen_bonds_given_to_the_outer_waters": 4, "hydrogen_bonds_taken_from_them": 8, "ωB97M-V_charge_on_them_e": -0.28, "B3LYP-D4_bonds_to_the_centre_Å": {"carboxyl O of C₃H₂O₄": [2.111, 2.139], "OH": [2.033, 2.037, 2.042], "H₂O": [2.182]}, "ωB97M-V_chemical_potential_less_that_with_no_outer_waters_kJ_per_mol": -16.9}], "the_first_cluster's_B3LYP-D4_atoms_Å": "Sn 0.000 0.000 0.000; O -1.303 -1.660 -0.067; C -1.041 -2.910 -0.252; O -1.937 -3.766 -0.225; C 0.389 -3.329 -0.548; C 1.479 -2.725 0.323; O 1.504 -1.438 0.496; O 2.340 -3.465 0.809; H 0.601 -3.009 -1.583; H 0.462 -4.421 -0.509; O -1.622 1.191 -0.315; O 0.536 -0.155 -1.964; O 1.246 1.571 0.338; O -0.385 -0.145 2.143; H -2.477 0.743 -0.103; H 0.170 0.622 -2.436; H 1.199 1.867 1.260; H 0.370 0.190 2.720; H -1.226 0.293 2.467; O -1.851 3.222 1.429; H -0.968 3.543 1.665; H -1.696 2.532 0.725; O 3.606 -0.237 1.906; H 3.867 0.466 1.271; H 2.893 -0.716 1.425; O 1.654 0.683 3.603; H 2.439 0.440 3.048; H 1.682 1.649 3.676; O -4.364 -2.609 0.451; H -3.516 -3.035 0.172; H -5.000 -2.838 -0.244; O 4.954 -2.582 1.043; H 4.053 -2.978 1.030; H 4.771 -1.692 1.407; O 4.843 -2.351 -1.793; H 4.229 -1.601 -1.973; H 4.919 -2.388 -0.815; O -4.023 0.152 0.622; H -4.123 -0.827 0.574; H -3.703 0.343 1.526; O -0.872 -1.959 -3.495; H -0.915 -1.515 -4.354; H -0.361 -1.338 -2.920; O 3.824 1.549 -0.229; H 4.173 2.450 -0.298; H 2.842 1.643 -0.054; O -1.126 2.053 -2.847; H -1.434 1.840 -1.930; H -0.734 2.936 -2.780; O 3.243 -0.158 -2.376; H 3.544 0.488 -1.702; H 2.262 -0.198 -2.243; O -2.612 1.081 2.907; H -2.786 1.200 3.853; H -2.397 1.978 2.541"}], "run_times": ["a search by a learned potential (OrbMol-v2, with a cheap continuum), with single points and forces by B3LYP-D4 in C-PCM water in PySCF, 2 runs (22 to 23 atoms): 422 to 522 s each on 16 vCPUs (AMD EPYC, Intel Xeon).", "relaxation of the likeliest forms by B3LYP-D4 in C-PCM water, in PySCF, 3 runs (19 to 23 atoms): 208 to 686 s each on 8 vCPUs (AMD EPYC, Intel Xeon).", "a search by a learned potential (OrbMol-v2, with a cheap continuum), with single points by B3LYP-D4 in C-PCM water in PySCF (3 atoms): 18 s on 8 vCPUs (AMD EPYC).", "relaxation of the likeliest forms by B3LYP-D4 in C-PCM water, in PySCF (3 atoms): 17 s on 4 vCPUs (AMD EPYC).", "vibrations by B3LYP-D4 in C-PCM water, in PySCF (3 atoms): 5 s on 4 vCPUs (AMD EPYC).", "def2-TZVPD single points in PySCF, in four functionals in SMD water, and in ωB97M-V also in C-PCM and a vacuum, 9 runs (3 to 23 atoms): 11 to 1,377 s each on 4 vCPUs (AMD EPYC, Intel Xeon).", "vibrations by B3LYP-D4 in C-PCM water, in PySCF, 5 runs (16 to 23 atoms): 267 to 747 s each on 16 vCPUs (AMD EPYC, Intel Xeon).", "a search of outer waters by a learned potential (OrbMol-v2, with a cheap continuum), 3 runs (55 to 59 atoms): 799 to 1,421 s each on 32 vCPUs (AMD EPYC, Intel Xeon).", "relaxation with outer waters by B3LYP-D4 in C-PCM water, in PySCF, 3 runs (55 to 59 atoms): 1,094 to 1,383 s each on 16 vCPUs (Intel Xeon).", "def2-TZVPD single points in PySCF, in three functionals in SMD water, 3 runs (55 to 59 atoms): 748 to 1,106 s each on 32 vCPUs (AMD EPYC).", "vibrations with outer waters by B3LYP-D4 in C-PCM water, in PySCF, 6 runs (55 to 56 atoms): 1,719 to 2,083 s each on 32 vCPUs (AMD EPYC)."]}